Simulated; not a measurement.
{"material": "amorphous SiO₂/largely crystalline HfO₂ with an oxide layer of 75% Pm and 25% Sn", "family": "dipole layers between amorphous silica and largely crystalline hafnia", "design": {"dopant": "Sn", "codopant": "Pm", "share": 75}, "added_cations_1e14_per_cm2": {"Pm": 5.44, "Sn": 1.81}, "method": "Learned potentials made this structure. NEP89 quenched the two films, and PET-MAD relaxed them, and then, with every mass set to 25 u, melted the middle of the stack at 5000 K, held it at 3200 K for 4.5 ps, cooled it to 1400 K in 9 ps and then to 100 K, and relaxed it. r²SCAN in our DFT code at 500 eV (PAW, Γ point, dipole correction) then relaxed it for up to 12 steps, towards 0.12 eV/Å. Atoms tagged 0 stayed where the potentials put them, and those tagged 2 moved as one body. The undoped stacks' and crystalline oxides' values were calculated beforehand in our DFT code, with the same PAW files. A threshold shift is the vacuum step of a blank, which is the same stack with a layer of HfO₂, less this stack's. The learned potential is poor for open 4f shells, so it melted La in place of Pm, and only the DFT relaxation tells the two apart. There Pm is trivalent, with its 4f electrons held in the core, so their levels are left out of the gap.", "check_against_measurements": "This method missed its check: for six elements, differences between mean shifts were 0.32 V off, where 0.25 was allowed and predicting no change gives 0.44. That supports a large change's direction, and not its size. The other quantities are unchecked. No measured shift was compared for Pm. No measured shift was compared for Sn.", "limits": "There is no silicon channel, gate metal or fixed charge, and the layer was put at the interface by hand. The potentials have no explicit long-range electrostatics. PET-MAD's energies favour large dipoles more than r²SCAN's do, so it probably exaggerates differences between layers. The slab's free faces can set its gap. The melt's height is fixed by an assumed volume for each oxide, which the added thickness mostly repeats.", "note": "This is one small glass. Its step scatters from glass to glass by 0.6 to 1.2 V, depending on the layer, so only the mean of many is a prediction. A state's shares are as our DFT code divides it among the atoms, and another division would give other shares.", "caution": "Some of these results are doubtful; see the notes after them.", "zero_of_the_shifts": "The blank only adds HfO₂ to HfO₂, which should shift nothing, yet its vacuum step lies 0.26 ± 0.05 V from that of the stack with no layer, for an unknown cause. So the zero of these shifts is unsure by about that much, and those from the blank were mostly more negative than the measured ones.", "threshold_shift_of_all_cells_V": {"mean": -0.425, "standard_error": 0.08, "cells": 123, "mean_from_the_stack_with_no_layer": -0.168}, "r2SCAN": {"vacuum_step_hafnia_less_silica_eV": -0.189, "slab_gap_eV": 3.701, "highest_filled_state_shares": {"Si": 0.0, "O": 0.95, "Hf": 0.04, "Sn": 0.0, "Pm": 0.0}, "lowest_empty_state_shares": {"Si": 0.03, "O": 0.58, "Hf": 0.07, "Sn": 0.17, "Pm": 0.16}, "threshold_shift_V": -1.339, "largest_force_left_eV_per_angstrom": 0.096, "dopants": {"Pm": {"effective_coordination_number": 5.17, "oxygen_bond_angstrom": 2.376, "share_of_its_oxygens_on_Si": 0.24, "share_of_its_oxygens_on_Hf": 0.62}, "Sn": {"effective_coordination_number": 5.24, "oxygen_bond_angstrom": 2.07, "share_of_its_oxygens_on_Si": 0.18, "share_of_its_oxygens_on_Hf": 0.73}}, "Si_O_Si_bridges": 44, "oxygens_on_one_Si": 8, "O_O_bonds": 0}, "structure_from_the_learned_potentials": {"cell_angstrom": [10.5, 10.5, 29.0], "elements": "Si O O O O O O O O O Si O Si O O Si Si Si O O O O Si O O O O O Si O O Si O O O Si Si O O O O O O O O Si O Si O O Si Si Si O Si Si Si Si O O Si O O Si O O O Si O O Si O O O Hf Hf Hf O O Hf Hf O O O O Hf O O O Hf O O Hf O O O Hf O O Hf Hf Hf O Hf O O O O Hf O Hf O O O Hf Hf O O O O Hf O Hf O Hf O O O O Hf O O O O O O O Hf O O O O Hf Hf Sn Sn O O Pm O O Pm O O O O O O Pm Pm Pm O O O Pm", "tags": "101111111000101100001001001001001111110001001000101111111000110011000111211211111111222211121212121221211221222221112122212122121222112111211222111111111111111111111", "positions_angstrom": [[6.647, 4.045, 11.252], [1.604, 3.578, 8.415], [9.113, 1.652, 9.314], [3.224, 3.338, 10.414], [7.448, 5.43, 11.801], [8.16, 9.728, 9.667], [7.286, 0.296, 11.922], [6.088, 4.57, 9.81], [5.624, 9.373, 10.341], [5.848, 6.997, 8.778], [1.526, 3.075, 6.882], [8.261, 9.441, 5.151], [8.243, 1.578, 12.266], [1.726, 1.472, 6.817], [9.796, 6.915, 11.768], [0.592, 7.971, 11.535], [8.939, 3.014, 5.797], [4.393, 4.19, 6.824], [9.164, 0.213, 7.274], [5.529, 4.785, 5.766], [4.539, 1.175, 10.295], [5.599, 0.946, 5.98], [9.341, 0.075, 5.656], [0.442, 9.113, 12.65], [7.541, 5.536, 7.335], [2.897, 3.779, 6.218], [5.351, 3.27, 11.909], [0.413, 10.182, 5.394], [8.28, 0.438, 8.594], [2.051, 7.338, 11.898], [4.138, 5.215, 8.057], [7.196, 8.347, 5.783], [0.6, 2.959, 10.718], [7.53, 8.132, 11.666], [0.937, 0.546, 9.714], [10.356, 1.556, 10.337], [1.507, 9.592, 9.265], [5.47, 6.142, 16.503], [1.435, 9.415, 7.634], [3.192, 10.084, 5.746], [8.231, 4.339, 5.094], [9.76, 1.161, 11.786], [5.116, 2.912, 7.52], [6.744, 0.899, 8.309], [8.342, 6.694, 9.573], [7.1, 5.345, 5.776], [7.702, 2.66, 6.821], [7.386, 6.855, 8.279], [2.998, 9.519, 9.909], [7.171, 6.848, 5.095], [1.765, 3.814, 9.957], [4.989, 5.713, 9.358], [4.079, 2.332, 11.371], [7.792, 2.899, 11.398], [4.445, 10.209, 9.606], [8.256, 6.734, 11.189], [7.119, 9.53, 10.921], [1.708, 10.411, 6.378], [7.702, 8.119, 7.313], [9.097, 1.572, 5.005], [5.353, 0.188, 15.501], [2.635, 4.949, 12.796], [4.488, 10.1, 7.975], [6.295, 1.896, 7.118], [0.601, 8.456, 9.981], [3.159, 1.75, 12.552], [5.653, 8.899, 5.801], [4.717, 10.113, 6.366], [10.487, 3.394, 6.308], [1.606, 5.352, 10.37], [2.684, 5.884, 11.506], [4.09, 6.109, 10.653], [4.71, 6.029, 23.994], [1.154, 1.363, 17.965], [5.208, 6.2, 18.511], [6.148, 9.532, 22.468], [8.443, 1.296, 15.76], [6.439, 2.587, 20.38], [3.881, 7.855, 18.266], [7.824, 0.807, 19.812], [2.498, 7.766, 19.784], [5.377, 9.68, 14.214], [8.909, 2.632, 19.864], [6.368, 6.036, 20.289], [2.268, 6.031, 23.943], [0.898, 2.531, 22.463], [9.96, 9.53, 23.994], [5.034, 0.782, 22.177], [1.243, 7.364, 18.165], [5.032, 2.466, 18.829], [8.903, 9.595, 19.742], [10.282, 7.781, 22.18], [5.106, 9.546, 18.748], [5.035, 7.78, 22.181], [6.396, 7.865, 18.492], [10.284, 4.282, 22.178], [2.541, 2.047, 16.549], [2.268, 2.531, 23.936], [6.477, 1.311, 15.761], [8.814, 4.279, 23.571], [6.151, 2.53, 22.473], [7.629, 4.343, 19.896], [9.96, 6.03, 23.994], [7.85, 7.863, 19.873], [3.72, 0.81, 18.241], [5.034, 4.279, 22.18], [2.309, 0.778, 21.981], [9.05, 7.48, 18.126], [0.899, 6.032, 22.468], [2.268, 9.534, 23.941], [3.562, 4.278, 23.569], [7.519, 2.533, 23.95], [7.562, 4.276, 21.987], [2.173, 3.74, 15.544], [2.418, 4.102, 19.801], [10.278, 6.032, 18.872], [7.561, 0.786, 21.987], [7.33, 7.254, 14.865], [7.561, 7.78, 21.986], [4.709, 9.53, 23.992], [3.562, 0.779, 23.566], [3.66, 9.547, 20.15], [6.148, 6.029, 22.47], [6.126, 4.232, 18.409], [3.563, 7.779, 23.57], [7.518, 9.534, 23.941], [6.435, 9.547, 20.37], [2.312, 4.282, 21.982], [1.19, 9.536, 20.043], [8.813, 7.78, 23.57], [9.962, 2.529, 23.991], [10.282, 0.78, 22.176], [3.71, 2.492, 20.301], [1.171, 6.037, 20.38], [4.709, 2.528, 23.995], [3.585, 5.8, 19.682], [3.436, 3.462, 17.962], [2.374, 0.776, 19.856], [7.519, 6.032, 23.943], [0.889, 4.312, 18.362], [8.906, 6.075, 20.326], [2.311, 7.78, 21.986], [0.899, 9.531, 22.466], [8.814, 0.78, 23.571], [5.487, 7.832, 15.342], [10.062, 2.741, 18.19], [3.913, 0.924, 15.538], [9.394, 3.025, 16.24], [1.949, 6.377, 15.915], [1.16, 2.468, 20.337], [10.049, 6.117, 15.435], [8.082, 5.281, 16.082], [1.055, 8.541, 15.479], [6.253, 0.819, 18.546], [5.436, 9.484, 16.645], [1.412, 1.194, 15.033], [8.833, 4.646, 18.206], [8.408, 1.906, 13.815], [9.463, 8.183, 14.345], [2.47, 9.771, 14.086], [1.419, 3.033, 13.555], [3.577, 7.661, 14.851], [8.887, 1.024, 17.879], [9.081, 9.955, 15.713], [10.358, 9.465, 17.747]]}, "structure_after_r2SCAN": {"cell_angstrom": [10.5, 10.5, 29.0], "elements": "Si O O O O O O O O O Si O Si O O Si Si Si O O O O Si O O O O O Si O O Si O O O Si Si O O O O O O O O Si O Si O O Si Si Si O Si Si Si Si O O Si O O Si O O O Si O O Si O O O Hf Hf Hf O O Hf Hf O O O O Hf O O O Hf O O Hf O O O Hf O O Hf Hf Hf O Hf O O O O Hf O Hf O O O Hf Hf O O O O Hf O Hf O Hf O O O O Hf O O O O O O O Hf O O O O Hf Hf Sn Sn O O Pm O O Pm O O O O O O Pm Pm Pm O O O Pm", "tags": "101111111000101100001001001001001111110001001000101111111000110011000111211211111111222211121212121221211221222221112122212122121222112111211222111111111111111111111", "positions_angstrom": [[6.632, 4.037, 11.212], [1.604, 3.578, 8.415], [9.136, 1.673, 9.265], [3.255, 3.385, 10.349], [7.425, 5.42, 11.783], [8.164, 9.739, 9.67], [7.295, 0.301, 11.923], [6.068, 4.579, 9.786], [5.62, 9.39, 10.335], [5.848, 6.997, 8.778], [1.526, 3.075, 6.882], [8.261, 9.441, 5.151], [8.25, 1.604, 12.19], [1.726, 1.472, 6.817], [9.767, 6.905, 11.768], [0.541, 7.982, 11.524], [8.939, 3.014, 5.797], [4.393, 4.19, 6.824], [9.164, 0.213, 7.274], [5.529, 4.785, 5.766], [4.524, 1.192, 10.268], [5.599, 0.946, 5.98], [9.341, 0.075, 5.656], [0.366, 9.119, 12.636], [7.541, 5.536, 7.335], [2.897, 3.779, 6.218], [5.348, 3.268, 11.889], [0.413, 10.182, 5.394], [8.28, 0.438, 8.594], [2.003, 7.358, 11.869], [4.138, 5.215, 8.057], [7.196, 8.347, 5.783], [0.619, 2.988, 10.709], [7.512, 8.132, 11.642], [0.974, 0.581, 9.685], [10.378, 1.583, 10.29], [1.501, 9.601, 9.264], [5.488, 6.185, 16.272], [1.435, 9.415, 7.634], [3.192, 10.084, 5.746], [8.231, 4.339, 5.094], [9.763, 1.163, 11.718], [5.116, 2.912, 7.52], [6.744, 0.899, 8.309], [8.342, 6.687, 9.568], [7.1, 5.345, 5.776], [7.702, 2.66, 6.821], [7.386, 6.855, 8.279], [2.992, 9.511, 9.9], [7.171, 6.848, 5.095], [1.783, 3.853, 9.942], [4.973, 5.728, 9.356], [4.062, 2.362, 11.332], [7.78, 2.892, 11.284], [4.434, 10.217, 9.606], [8.232, 6.731, 11.186], [7.111, 9.539, 10.917], [1.708, 10.411, 6.378], [7.702, 8.119, 7.313], [9.097, 1.572, 5.005], [5.171, 0.182, 15.176], [2.542, 4.908, 12.664], [4.488, 10.1, 7.975], [6.295, 1.896, 7.118], [0.561, 8.491, 9.977], [3.085, 1.8, 12.466], [5.653, 8.899, 5.801], [4.717, 10.113, 6.366], [10.487, 3.394, 6.308], [1.606, 5.409, 10.26], [2.643, 5.916, 11.447], [4.074, 6.154, 10.638], [4.546, 6.158, 23.724], [1.007, 1.457, 17.718], [5.076, 6.317, 18.267], [5.985, 9.661, 22.198], [8.271, 1.335, 15.615], [6.28, 2.694, 20.115], [3.746, 7.955, 17.987], [7.658, 0.929, 19.555], [2.36, 7.876, 19.513], [5.066, 9.643, 13.913], [8.739, 2.782, 19.588], [6.202, 6.161, 20.025], [2.104, 6.16, 23.673], [0.734, 2.66, 22.192], [9.797, 9.66, 23.724], [4.87, 0.911, 21.906], [1.103, 7.459, 17.916], [4.877, 2.585, 18.582], [8.758, 9.732, 19.537], [10.119, 7.91, 21.91], [4.964, 9.666, 18.453], [4.871, 7.909, 21.911], [6.248, 7.988, 18.246], [10.12, 4.411, 21.908], [2.399, 2.109, 16.32], [2.104, 2.66, 23.666], [6.331, 1.283, 15.323], [8.65, 4.408, 23.301], [5.988, 2.66, 22.202], [7.457, 4.471, 19.637], [9.797, 6.159, 23.724], [7.698, 8.007, 19.624], [3.578, 0.926, 17.977], [4.87, 4.409, 21.91], [2.146, 0.908, 21.71], [8.922, 7.667, 17.915], [0.736, 6.161, 22.198], [2.104, 9.664, 23.671], [3.398, 4.408, 23.298], [7.355, 2.663, 23.68], [7.398, 4.405, 21.717], [1.978, 3.802, 15.346], [2.259, 4.229, 19.536], [10.094, 6.174, 18.636], [7.398, 0.915, 21.717], [7.231, 7.34, 14.629], [7.397, 7.91, 21.716], [4.545, 9.659, 23.722], [3.398, 0.908, 23.296], [3.513, 9.662, 19.86], [5.984, 6.159, 22.2], [5.954, 4.336, 18.167], [3.399, 7.908, 23.3], [7.355, 9.663, 23.671], [6.275, 9.705, 20.085], [2.148, 4.411, 21.712], [1.036, 9.657, 19.721], [8.65, 7.909, 23.3], [9.798, 2.658, 23.721], [10.119, 0.909, 21.906], [3.546, 2.615, 20.048], [1.016, 6.159, 20.114], [4.546, 2.657, 23.724], [3.428, 5.917, 19.408], [3.262, 3.572, 17.722], [2.224, 0.891, 19.59], [7.355, 6.161, 23.673], [0.709, 4.456, 18.088], [8.744, 6.209, 20.096], [2.148, 7.909, 21.716], [0.735, 9.66, 22.196], [8.651, 0.909, 23.301], [5.346, 7.834, 15.086], [9.935, 2.852, 17.968], [3.741, 0.916, 15.31], [9.122, 3.139, 16.091], [1.72, 6.474, 15.822], [0.984, 2.594, 20.043], [9.921, 6.228, 15.306], [7.929, 5.364, 15.873], [0.895, 8.634, 15.417], [6.127, 0.958, 18.221], [5.336, 9.519, 16.347], [1.271, 1.235, 14.822], [8.635, 4.844, 17.961], [8.449, 2.023, 13.702], [9.377, 8.238, 14.294], [2.304, 9.754, 14.05], [1.355, 3.01, 13.38], [3.392, 7.643, 14.752], [8.801, 1.094, 17.684], [8.944, 10.018, 15.549], [10.199, 9.567, 17.591]]}, "notes_on_the_results": {"known_limit": "Where our DFT code holds a lanthanide's 4f shell in the core, it uses pslibrary's PAW files with an added f projector. That projector was set by agreement with VASP, so a repeat in VASP isn't wholly independent. "}, "run_times": ["melt and quench of 2 cells with the learned potential PET-MAD, 64 runs (165 atoms): 2,199 to 6,314 s each on 4 vCPUs (AMD EPYC, Intel Xeon).", "r²SCAN relaxation in our DFT code, 126 runs (165 atoms): 157 to 1,215 s each on 16 vCPUs (AMD EPYC, Intel Xeon).", "HSE06 single point in our DFT code, 4 runs (165 atoms): 413 to 1,012 s each on 16 vCPUs (AMD EPYC, Intel Xeon)."]}